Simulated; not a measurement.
{"formula": "ScAlSe3", "space_group": "Ama2", "property": "second-order optical susceptibility", "method": {"name": "r²SCAN perturbation theory to third order, for the electrons at low frequency with the ions held, on the structure from r²SCAN+rVV10", "program": "The DFT code, with our own scripts for the figures over directions", "known_error": "In our tests on 17 crystals with gaps over 1.5 eV in r²SCAN, a main entry was typically 15% from the one measured with infrared light and at worst 3 times it, in NaNO₂, and small entries were far rougher."}, "notes": ["The response has local fields but no excitons, and keeps r²SCAN's own gap, which is about 1.8 eV on its k-mesh, though a mesh can miss the band edges.", "d is half of χ⁽²⁾, in Voigt's notation with x, y and z along a, b and c. Symmetry, and Kleinman's at low frequency, gives the entries that aren't listed, and all change sign in the inverted crystal.", "A powder's d is Kurtz and Perry's root mean square over orientations, which ignores phase matching. The largest d is a size, without its sign.", "The remaining notes are on the crystal's structure and ground state.", "The gap in r²SCAN+rVV10 is typically 20 to 30% too narrow, by our tests."], "caution": "The crystal's structure or ground state is in some doubt; see the notes after the results.", "structure": {"cell": {"a": 3.863, "b": 21.444, "c": 6.375}, "sites": [["Sc", "4b", 0.25, 0.1714, 0], ["Al", "4b", 0.25, 0.3751, 0.0724], ["Se", "4b", 0.25, 0.0747, 0.7225], ["Se", "4b", 0.25, 0.2754, 0.2504], ["Se", "4b", 0.25, 0.3865, 0.7064]], "relaxed_in": "r²SCAN+rVV10", "starting_structure": "a calculated one from the Alexandria database"}, "values": {"powder_d_pm_per_V": 7.65, "largest_d_with_pump_and_harmonic_polarised_alike_pm_per_V": 13.7, "light_polarised_for_that_d": "along c", "d_pm_per_V": {"d33": -13.7, "d31": 9.92, "d32": -0.31}, "refractive_indices_for_light_polarised": {"along a": 2.573, "along b": 2.144, "along c": 2.563}, "miller_ratio_pm_per_V": 0.064}, "ground_state": {"method": "r²SCAN+rVV10", "program": "dft", "energy_above_hull_meV_per_atom": 25, "magnetic_order": "none"}, "notes_on_the_results": {"notes": ["Miller's ratio is the powder's d over the cube of the mean linear susceptibility. The run bounds its own numerical error at 0.01 pm/V in an entry of d.", "The remaining notes are on the crystal's structure and ground state.", "In a separate calculation of its elastic constants at 0 K, a strain lowered the structure's energy, so it came out mechanically unstable. These values are for it undistorted.", "The crystal lies 25 meV per atom above another structure of this formula, one built by analogy with a form of ScGaSe₃, in space group Pnma."]}, "run_times": {"this_property": ["r²SCAN DFPT Raman tensors and χ⁽²⁾ with their ground state (10 atoms, 36 k-points, 288-point k-mesh for the density and further k-points of its own for the field's response): 7.1 min on 16 vCPUs (Intel Xeon)."]}}